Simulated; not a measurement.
{"formula": "C6H2NF5", "space_group": "Cc", "property": "lattice thermal conductivity", "of": {"temperature_K": 300}, "method": {"name": "the phonons' Boltzmann equation with three-phonon, four-phonon and isotope scattering, and wave-like tunnelling between branches, on forces from r²SCAN+rVV10", "program": "The DFT code, phono3py 4.13 and FourPhonon 1.3, with our own scripts for the force constants", "known_error": "In our tests near 300 K, some in PBEsol, crystals that were too anharmonic for this method or had imaginary modes came out at 0.3 to 4 times the measured value."}, "notes": ["An element's sites are numbered in the order in which the structure lists them.", "Wavevectors q are in the reciprocal axes of the conventional cell. After ≡ comes the shortest equivalent one.", "The remaining notes are on the crystal's structure and ground state.", "In a crystal of molecules, the gap in r²SCAN+rVV10 was typically 35 to 45% narrower than by G₀W₀ in our tests."], "caution": "Some of these results are doubtful; see the notes after them.", "values": {"conductivity_W_per_m_K": null}, "structure": {"cell": {"a": 7.569, "b": 13.123, "c": 6.172, "beta": 111.25}, "sites": [["C", "4a", 0, 0.0904, 0], ["C", "4a", 0.0629, 0.3024, 0.0029], ["C", "4a", 0.1646, 0.1284, 0.9811], ["C", "4a", 0.1956, 0.2323, 0.9852], ["C", "4a", 0.3673, 0.3419, 0.5228], ["C", "4a", 0.3988, 0.2381, 0.522], ["H", "4a", 0.1888, 0.4298, 0.9404], ["H", "4a", 0.4829, 0.0497, 0.4812], ["N", "4a", 0.0976, 0.4054, 0.0146], ["F", "4a", 0.2078, 0.3765, 0.5425], ["F", "4a", 0.2663, 0.1735, 0.5372], ["F", "4a", 0.294, 0.0639, 0.9588], ["F", "4a", 0.3583, 0.2674, 0.9739], ["F", "4a", 0.4699, 0.4896, 0.994]], "relaxed_in": "r²SCAN+rVV10", "starting_structure": "a measured one from the Crystallography Open Database"}, "ground_state": {"method": "r²SCAN+rVV10", "program": "dft", "energy_above_hull_meV_per_atom": 315, "magnetic_order": "none"}, "notes_on_the_results": {"notes": ["The conductivity isn't settled, since the calculation gives its phonons a mean width of 18.6% of their frequencies, counting none as over 100%, which is too wide for the method, whose limit is 8%. That width may be the method's error, since the crystal has stiff bonds, with phonons up to 3675 cm⁻¹, and where such bonds swing, as in a molecular ion, this method can overstate four-phonon scattering. Without four-phonon scattering, whose calculated rates are unsure once they are so high, the mean width would be 3.4%. The fitted force constants give no imaginary phonon.", "Much of the heat would pass by tunnelling between modes, which this method overestimates in a crystal of weakly bound layers, chains or molecules. The solution itself came to 1.35 W/(m K), as a mean over directions. That and the figures below may be far off, and count as no values. In our tests, crystals that were too anharmonic mostly came out at 0.4 to 0.9 times their measured conductivities, but CuI at 4 times. The force constants were fitted to the forces in 142 randomly displaced supercells, with Born charges found by perturbation theory with r²SCAN.", "By direction, the solution came to 1.94 W/(m K) along a, 1.64 along b and 0.84 along c, and its principal values are 0.41, 1.64 and 1.99. The lowest lies 10° from the normal to a and b. The lowest isn't settled, since much of it is tunnelling between modes, which this method overestimates across weakly bound layers or chains. The middle principal value, 1.64, may be too high, since 83% of it is tunnelling between modes, which this method overestimates across weakly bound chains or molecules.", "The heat capacity is 2.12 MJ/(m³ K). In displacements as large as classical thermal motion's, the cubic forces are 12% of the harmonic ones. The strongest bonds set that figure, which says little of a loosely held atom. Over all the modes, most of which carry little heat, the phonons' widths are on average 18.6% of their frequencies, and would be 3.4% without four-phonon scattering. Four-phonon collisions make 33% of the scattering of those that carry the heat.", "Half of the heat is carried by phonons below 36 cm⁻¹, and nine tenths below 82, in a spectrum that reaches 3675 and whose widest gap runs from 1686 to 3562. Half is carried by free paths of over 3.3 nm, in modes that hold 1.1% of the heat capacity. Half is carried by phonons that are faster than 1.8 km/s, and half by those that live longer than 1.7 ps. These medians follow whichever modes still carry the heat, so more scattering can raise them.", "By frequency, in steps of 20 cm⁻¹ from zero, the shares of the heat are 9, 53, 19, 8, 3 and 3%, with 5% above 120. By branch, counted from the lowest at each wavevector, the first 6 carry 27, 25, 22, 6, 4 and 2%, and the other 78 together 14%.", "These are the 8 modes with the largest shares of the heat on this mesh of 210 wavevectors, each with its number of equivalent wavevectors, its frequency, speed and lifetime, and their joint share: branch 3 at q = (0, 1/3, 1/7), ×4, 37 cm⁻¹, 3.4 km/s, 2.2 ps, 4.1%; branch 3 at q = (1/5, 0, 0), ×2, 30 cm⁻¹, 2.9 km/s, 3.9 ps, 3.2%; branch 3 at q = (1/5, 0, −1/7), ×2, 33 cm⁻¹, 2.8 km/s, 3.8 ps, 3.0%; branch 3 at q = (0, 0, 1/7), ×2, 27 cm⁻¹, 3.1 km/s, 3.4 ps, 3.0%; branch 2 at q = (0, 0, 1/7), ×2, 10 cm⁻¹, 1.4 km/s, 15 ps, 2.7%; branch 3 at q = (0, 1/3, 0), ×2, 36 cm⁻¹, 3.7 km/s, 1.8 ps, 2.4%; branch 2 at q = (0, 1/3, 1/7), ×4, 28 cm⁻¹, 2.6 km/s, 2.1 ps, 2.3%; branch 2 at q = (1/5, 1/3, 0), ×4, 20 cm⁻¹, 1.9 km/s, 3.5 ps, 2.1%. The modes nearest Γ also stand for the longer waves that the mesh misses, so their shares, and those of the lowest frequencies, depend on the mesh. The four-phonon rates are sampled at random, so the lifetime and share of a mode that is scattered mostly that way can be far off.", "It would be 16% higher without four-phonon scattering, the same with one isotope of each element, and the same by relaxation times, which treat every collision as resisting the flow. Tunnelling between modes gives 80% of it, or 1.1 W/(m K), which is left out of the shares of the heat above. Our own correction for the longest sound waves, which phono3py's mesh samples poorly, gives 3% of the conductivity. In grains of 100 nm, whose walls scatter every phonon, it is 1.34 W/(m K), or 99% as much. That includes 1.1 W/(m K) of tunnelling, which was calculated again with the walls' scattering added to the modes' widths. Of the heat in those grains, tunnelling aside, half is carried below 36 cm⁻¹ and nine tenths below 84, and the lowest three branches carry 72%. Tunnelling isn't calculated again for the mean values without four-phonon scattering and with one isotope of each element, but is held at 1.1 W/(m K).", "By the fitted force constants, the lowest optical mode at Γ is 40 cm⁻¹, moving the atoms mostly along b, with 52% of its kinetic energy on F (13% on F1 and 11% on F2) and 39% on C; and the lowest mode of the waves that double the cell, at the zone-boundary point q = (1, 0, 0) ≡ (0, 1, 0), is 25 cm⁻¹, moving the atoms mostly along c, with 49% of its kinetic energy on F (14% on F2 and 14% on F4), 39% on C and 11% on N. Under 40 cm⁻¹ the fit can be off by tens of cm⁻¹, and can hide a weak instability. A mode can be low because its atoms are heavy, so these shares needn't show which atom is held most loosely.", "At 300 K its phonons are strongly damped. Heat then also shifts their frequencies, which is left out, and can change the value by a third or more. The widths and the four-phonon share may be too high, and the conductivity too low, since the crystal has stiff bonds, with phonons up to 3675 cm⁻¹, and where such bonds swing, as in a molecular ion, this method can overstate four-phonon scattering. Hydrogen's zero-point motion is large, and its effect on the force constants is left out. In our test, r²SCAN gave LiH 1.5 times its measured conductivity, and NaH 3 times a pressed pellet's.", "In its harmonic spectrum, by frozen waves, a mode at Γ or on the zone's boundary is too soft, beside the calculation's noise, to be sure of its frequency or that it's real.", "The remaining notes are on the crystal's structure and ground state.", "Its volume ends 5% smaller than in the measured structure from which it began. The calculation leaves out thermal and zero-point expansion."]}, "run_times": {"this_property": ["Drawing of randomly displaced supercells: 6 s on 4 vCPUs (AMD EPYC).", "r²SCAN+rVV10 single point, 142 runs: from 4 s (84 atoms, 4 k-points) to 30 s (140 atoms, 4 k-points) on 16 vCPUs, summing to 24 min.", "r²SCAN+rVV10 single point, 4 runs (84 atoms, 2 k-points): 16 to 20 s each on 4 vCPUs (Intel Xeon), summing to 76 s.", "r²SCAN DFPT permittivity and Born charges with their ground state (28 atoms, 48 k-points, further k-points of its own for the field's response): 49 s on 16 vCPUs (Intel Xeon).", "phono3py and FourPhonon, phonon Boltzmann transport with three-phonon scattering and randomly sampled four-phonon processes, after a fit of force constants to given forces (28 atoms, 210 three-phonon q-points): 17 min on 32 vCPUs (AMD EPYC).", "Together these used 16 vCPU-hours."]}}